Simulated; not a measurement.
{"material": "amorphous As₁₁Te₅₀Se₃₉", "nominal_atomic_percent": {"As": 11.0, "Se": 39.0, "Te": 50.0}, "how_its_cells_were_made": "A learned potential (a NEP) cooled 6 melts of about 100 atoms (starting temperature 1200 K) at 0.7 K/ps, under 0.3 GPa, and another, PET-MAD, annealed them. VASP, in r²SCAN+rVV10 without spin, then relaxed each glass's atoms and volume at 0 K. The melts were cooled under a load, which was chosen to bring six trial glasses near their measured densities. So fast a quench leaves more disorder than a real glass has, and the composition may really crystallise or unmix.", "cell": "Number 4 of 6. One cell's values scatter about the glass's.", "atoms_in_the_cell": {"As": 12, "Se": 40, "Te": 51}, "structure": {"method": "A learned potential's quench, last relaxed in r²SCAN+rVV10 by our DFT code.", "cubic_cell_side_angstrom": 14.953, "positions_angstrom": {"As": [[9.41, 14.19, 6.94], [7.07, 6.66, 7.1], [13.72, 14.28, 4.19], [8.14, 1.42, 14.3], [13.83, 5.35, 7.57], [2.26, 13.07, 3.47], [12.31, 11.49, 5.3], [12.83, 8.86, 12.04], [5.55, 5.11, 2.64], [11.06, 3.53, 14.18], [5.55, 8.56, 11.6], [1.23, 7.17, 5.71]], "Se": [[6.76, 3.07, 0.27], [1.31, 8.0, 7.98], [3.48, 12.25, 5.41], [3.47, 12.12, 0.6], [1.2, 9.33, 4.69], [12.5, 6.75, 8.94], [10.77, 10.27, 8.2], [8.45, 10.32, 8.7], [11.86, 4.4, 2.66], [4.88, 8.36, 13.95], [3.55, 5.93, 3.71], [7.2, 4.91, 4.41], [4.94, 7.71, 7.26], [11.5, 10.57, 12.9], [9.62, 13.34, 13.52], [9.41, 2.65, 12.59], [12.32, 3.53, 6.96], [1.13, 0.05, 4.5], [10.81, 6.37, 3.37], [0.75, 0.21, 13.78], [3.85, 14.13, 2.07], [1.11, 13.5, 7.32], [13.85, 6.51, 5.43], [12.74, 2.39, 12.92], [14.19, 11.97, 3.76], [11.15, 7.12, 11.98], [13.78, 0.49, 2.06], [10.63, 12.67, 4.05], [5.21, 6.25, 10.75], [6.47, 7.33, 2.15], [3.61, 4.69, 7.08], [10.33, 0.82, 5.36], [14.2, 7.99, 14.07], [3.07, 3.69, 0.51], [11.89, 9.3, 4.44], [0.67, 2.48, 8.51], [6.4, 10.86, 3.42], [1.68, 5.29, 9.61], [2.89, 9.65, 14.21], [3.69, 9.68, 10.61]], "Te": [[4.03, 4.82, 12.53], [14.39, 9.66, 8.46], [2.61, 2.48, 6.27], [2.03, 9.18, 2.2], [14.87, 5.66, 11.44], [10.32, 10.59, 2.45], [10.38, 7.57, 1.08], [10.03, 4.54, 6.69], [8.64, 12.51, 0.87], [14.29, 0.32, 8.13], [14.95, 2.62, 14.24], [8.38, 8.35, 5.35], [11.95, 14.56, 0.53], [6.99, 10.44, 14.82], [9.12, 4.53, 9.32], [8.54, 7.39, 9.25], [3.93, 0.39, 12.89], [8.52, 5.3, 0.77], [4.34, 2.2, 3.98], [5.05, 10.07, 8.4], [11.46, 13.34, 8.45], [5.69, 13.55, 5.25], [14.84, 0.17, 11.23], [2.46, 6.17, 1.25], [11.2, 0.58, 10.18], [8.7, 0.91, 8.88], [13.94, 9.39, 1.21], [14.18, 5.27, 1.84], [1.95, 2.13, 2.32], [1.17, 11.7, 9.14], [6.91, 2.7, 5.78], [9.25, 8.53, 13.08], [10.3, 1.76, 1.16], [8.24, 0.6, 3.93], [0.35, 11.51, 12.72], [4.8, 8.77, 3.58], [14.62, 12.03, 0.36], [1.87, 6.76, 13.07], [7.3, 10.88, 5.92], [13.08, 12.87, 11.76], [2.82, 14.29, 10.47], [2.55, 3.08, 10.6], [0.48, 3.97, 3.94], [7.74, 13.29, 11.73], [5.32, 13.12, 9.48], [7.68, 6.18, 13.22], [5.51, 0.2, 7.57], [6.46, 0.89, 11.78], [5.84, 4.0, 8.24], [10.78, 7.85, 7.06], [5.34, 12.51, 13.86]]}}, "density": {"method": "The volume that VASP's r²SCAN+rVV10 gave after the learned potential's quench.", "known_error": "It was about 4% under the measured density in 32 chalcogenide glasses and films.", "g_per_cm3": 5.25}, "thermal_conductivity": {"method": "Calculated by the harmonic theory of Allen and Feldman, in r²SCAN+rVV10 without spin, by our plane-wave PAW DFT code. That relaxed the cell's atoms again at its volume, to 0.003 eV/Å, and found its force constants by perturbation theory, at 300 eV and Γ. They were interpolated to 4×4×4 wavevectors. The long-ranged forces of the Born charges are left out in this cell, where the filled and empty levels at that k-point, which may be a defect's, lie within 0.5 eV, and the levels there are smeared by 0.05 eV. A mode's diffusivity sums its couplings to the others by the heat flux, and we gave that sum's delta function a Gaussian's standard deviation of 0.29 meV, which is four spacings of the lower half of the modes. The modes have Bose–Einstein statistics, and the structure is frozen at every temperature. Anharmonicity, the long free paths of sound waves, any electrons' heat and a film's interfaces are left out.", "known_error": "It usually reads low, and it failed its check on changes. For about 35 chalcogenide glasses and films at room temperature, it gave a median of about 0.75 of the measured value, and 0.6 to 1.15 for eight in ten. Most bulk selenides read about 0.7, as did Ge₂Sb₂Te₅, the best-measured film, while one laboratory's films and two Te-rich glasses mostly read high. It followed the changes among bulk Ge–Ga–Se glasses, but among like tellurides it did worse than assuming none. Other temperatures are unchecked, and many such glasses soften or crystallise below 600 K.", "at_300_k_w_per_m_k": 0.14, "along_x_y_and_z_at_300_k_w_per_m_k": [0.154, 0.141, 0.124], "by_temperature_w_per_m_k": {"100 K": 0.131, "150 K": 0.136, "200 K": 0.138, "250 K": 0.139, "300 K": 0.14, "400 K": 0.14, "500 K": 0.14, "600 K": 0.141}}, "run_times": ["r²SCAN+rVV10 relaxation, perturbation theory and Allen–Feldman sums in our DFT code (103 atoms): 2,946 s on 16 vCPUs (AMD EPYC)."]}